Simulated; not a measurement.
{"formula": "FeCuZn3", "space_group": "P2_1/m", "property": "Bader charges", "method": {"name": "r²SCAN, with Bader's analysis of the density", "program": "our DFT code", "known_error": "In our tests on over 100 crystals, our DFT code's and VASP's mean charges of an element differed by 0.01 e in the median, and by about 0.3 e at most, in perchlorates, where our DFT code's match a calculation with all the electrons."}, "notes": ["A Bader charge is not an oxidation state: in a salt it's usually smaller, and in an alloy it also counts how the atoms share the space.", "Our own script averages the atoms' charges, and gives any maximum of the density on a bond between two like atoms of a non-metal or metalloid to those atoms.", "Electrons between the atoms, as in an electride, count as an atom's unless the density has a maximum there.", "The remaining notes are on the crystal's structure and ground state.", "r²SCAN puts the magnetic metals Cr, Fe and Co too low in energy beside many of their compounds, so one that has been made can seem unstable, most of all where that element is among its competing phases.", "r²SCAN can give a metal moments that are too large, or that the real one lacks, and can choose the wrong order."], "structure": {"cell": {"a": 4.656, "b": 4.205, "c": 6.948, "beta": 109.1}, "sites": [["Fe", "2e", 0.034, 0.25, 0.4121], ["Cu", "2e", 0.4358, 0.25, 0.2022], ["Zn", "2e", 0.2424, 0.25, 0.7997], ["Zn", "2e", 0.6379, 0.25, 0.5999], ["Zn", "2e", 0.8405, 0.25, 0.0093]], "relaxed_in": "r²SCAN", "starting_structure": "a calculated one from the Alexandria database"}, "values": {"mean_charges_e": {"Fe": 0.12, "Cu": -0.23, "Zn": 0.04}, "mean_basin_volumes_Å3": {"Fe": 12.5, "Cu": 13.1, "Zn": 12.9}}, "ground_state": {"method": "r²SCAN", "program": "our DFT code", "energy_above_hull_meV_per_atom": 68, "magnetic_order": "antiferromagnetic"}, "run_times": {"this_property": ["Our DFT code, r²SCAN single point with Bader charges (20 atoms, 336 k-points, spin-polarised): 53 s on 16 vCPUs (AMD EPYC)."]}}